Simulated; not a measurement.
{"material": "amorphous Al₅₀Si₂₄Zr₁₄Hf₁₂ oxynitride with 9% N", "nominal_atomic_percent": {"Al": 18.69, "Hf": 4.49, "N": 5.64, "O": 56.98, "Si": 8.97, "Zr": 5.23}, "how_its_cells_were_made": "The learned potential PET-MAD-S 1.6 cooled 6 melts of about 100 atoms (starting temperature 3600 to 4000 K) at 80 to 89 K/ps, with its pressure corrected to DFT's, to 45% of their starting temperature, and then to 300 K in a few ps. VASP, in r²SCAN+rVV10 without spin, then relaxed each glass's atoms and volume at 0 K. Springs kept the hot anions from pairing. So fast a quench leaves more disorder than a real glass has, and the composition may really crystallise or unmix.", "cell": "Number 6 of 6. One cell's values scatter about the glass's.", "atoms_in_the_cell": {"Al": 18, "Hf": 5, "N": 6, "O": 56, "Si": 9, "Zr": 5}, "structure": {"method": "A learned potential's quench, last relaxed in r²SCAN+rVV10 by our DFT code.", "cubic_cell_side_angstrom": 10.503, "positions_angstrom": {"Al": [[10.07, 9.3, 6.31], [1.87, 1.3, 6.58], [2.16, 10.5, 1.76], [4.66, 5.23, 8.04], [2.71, 3.41, 8.72], [3.98, 9.98, 4.64], [7.85, 9.88, 1.38], [6.92, 3.58, 6.54], [7.85, 7.68, 4.13], [7.92, 2.49, 9.12], [3.87, 6.72, 0.06], [3.99, 5.34, 2.81], [2.95, 4.71, 5.86], [5.57, 3.16, 10.2], [0.88, 1.46, 9.31], [0.58, 5.86, 4.28], [9.38, 10.14, 9.12], [1.97, 3.12, 3.85]], "Hf": [[10.36, 3.64, 6.81], [4.82, 1.11, 7.48], [7.67, 5.85, 8.65], [9.13, 2.35, 3.29], [7.07, 9.12, 6.6]], "N": [[8.75, 0.82, 1.94], [7.99, 6.57, 0.03], [0.69, 0.09, 5.77], [3.88, 8.67, 9.91], [5.75, 2.3, 6.15], [9.38, 1.47, 9.71]], "O": [[5.88, 10.36, 5.33], [6.3, 4.69, 7.76], [8.67, 8.78, 5.27], [6.38, 7.62, 5.34], [4.18, 4.06, 9.59], [5.81, 9.91, 8.06], [2.95, 5.71, 1.32], [5.3, 4.74, 1.81], [7.37, 6.21, 3.27], [9.79, 7.78, 1.68], [2.89, 2.76, 2.31], [5.39, 7.36, 1.2], [7.26, 8.73, 2.74], [2.9, 1.61, 8.25], [3.9, 8.52, 5.62], [5.46, 2.32, 1.18], [2.36, 6.67, 9.28], [9.41, 5.48, 7.74], [0.54, 8.01, 6.95], [1.25, 4.39, 8.13], [6.16, 1.99, 8.96], [1.71, 8.79, 1.33], [7.55, 1.68, 4.27], [0.11, 9.61, 3.23], [0.73, 10.18, 8.94], [10.16, 2.93, 1.44], [1.76, 2.93, 5.64], [0.62, 1.73, 3.62], [8.24, 4.1, 2.79], [0.5, 1.97, 7.63], [0.93, 4.46, 3.18], [9.48, 3.79, 4.93], [7.16, 4.73, 5.3], [4.53, 6.64, 3.79], [5.19, 6.43, 9.32], [0.02, 5.56, 0.49], [3.65, 0.57, 1.22], [8.81, 9.89, 7.48], [6.1, 9.76, 0.91], [10.4, 7.65, 9.56], [4.86, 1.45, 3.59], [9.36, 6.28, 4.46], [4.63, 9.25, 3.14], [7.12, 7.65, 8.0], [1.28, 5.5, 5.88], [2.43, 10.47, 3.57], [7.28, 3.92, 10.17], [3.61, 3.98, 7.28], [1.66, 2.92, 10.11], [0.85, 0.73, 0.77], [3.31, 4.37, 4.18], [8.39, 3.07, 7.5], [1.26, 7.21, 3.45], [3.45, 0.61, 6.0], [4.24, 6.08, 6.38], [8.28, 9.39, 10.24]], "Si": [[9.62, 6.92, 0.29], [0.62, 8.27, 2.47], [0.91, 0.19, 4.17], [9.84, 1.44, 0.85], [4.73, 7.21, 5.25], [8.3, 5.0, 4.22], [5.66, 8.7, 2.13], [6.05, 1.42, 4.75], [4.26, 1.8, 2.06]], "Zr": [[1.32, 4.25, 1.13], [0.76, 6.39, 7.97], [5.93, 8.52, 9.67], [1.95, 8.68, 9.69], [7.07, 5.32, 1.49]]}}, "density": {"method": "The volume that VASP's r²SCAN+rVV10 gave after the learned potential's quench.", "known_error": "It was 4% from the measured density (root mean square) in 45 oxide glasses and dense films.", "g_per_cm3": 4.4}, "thermal_conductivity": {"method": "Calculated by the harmonic theory of Allen and Feldman, in r²SCAN+rVV10 without spin, by our plane-wave PAW DFT code. That relaxed the cell's atoms again at its volume, to 0.003 eV/Å, and found its force constants by perturbation theory, at 500 eV and Γ. They were interpolated to 4×4×4 wavevectors, with the long-ranged forces of the Born charges. A mode's diffusivity sums its couplings to the others by the heat flux, and we gave that sum's delta function a Gaussian's standard deviation of 1.4 meV, which is four spacings of the lower half of the modes. The modes have Bose–Einstein statistics, and the structure is frozen at every temperature. Anharmonicity, the long free paths of sound waves, any electrons' heat and a film's interfaces are left out.", "known_error": "It usually reads low, and it failed its check on films. For about 55 bulk oxide glasses at room temperature, it gave a median 0.8 of the measured value, and 0.65 to 1.1 for eight in ten. About a quarter of those were measured as diffusivities, which we multiplied by our own heat capacities. For 19 oxide and nitride films the median was 0.8 too, but that range was 0.5 to 1.6, and it predicted the changes between one laboratory's films no better than assuming none. In–Zn and In–Ga–Zn oxides read 0.45 to 0.75, and no oxide of Hf or Zr could be checked. Other temperatures are nearly unchecked, and the cold values can be much lower still, as Si₃N₄'s was at 100 K.", "cautions": ["Some of these results are doubtful; see the notes after them."], "at_300_k_w_per_m_k": 1.01, "along_x_y_and_z_at_300_k_w_per_m_k": [0.94, 1.03, 1.07], "by_temperature_w_per_m_k": {"100 K": 0.443, "150 K": 0.651, "200 K": 0.809, "250 K": 0.926, "300 K": 1.01, "400 K": 1.13, "500 K": 1.19, "600 K": 1.23}, "notes_on_the_results": {"cautions": ["In this cell, some interpolated modes away from Γ are imaginary, and are left out."]}}, "dielectric_response": {"method": "Perturbation theory in r²SCAN+rVV10 by our DFT code, on a shifted 2×2×2 mesh, with the ions' part from the harmonic modes at Γ. One soft mode can dominate that part in a cell.", "known_error": "These weren't themselves checked against measurements. In 356 oxide cells both constants were a median 2% above those of a method in VASP, whose static constant erred by about 25% against measured oxides. That one was 1.6 to 1.8 times too high for five of nine films with much La or Zr, and only 0.4 to 0.6 of the four highest measured constants, those of Nb₂O₅, SrTa₂O₆, LaLuO₃ and a bismuth borate.", "electronic_dielectric_constant": 3.41, "static_dielectric_constant": 12.5, "mean_born_charges_e": {"Al": 2.92, "Hf": 4.63, "N": -2.43, "O": -2.04, "Si": 3.29, "Zr": 4.68}}, "run_times": ["r²SCAN+rVV10 relaxation, perturbation theory with a field and Allen–Feldman sums in our DFT code (99 atoms): 475 s on 16 vCPUs (AMD EPYC)."]}